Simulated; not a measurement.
{"formula": "TmCrO4", "space_group": "I4_122", "property": "lattice thermal conductivity", "of": {"temperature_K": 600}, "method": {"name": "the phonons' Boltzmann equation with three-phonon, four-phonon and isotope scattering but none by spins, and wave-like tunnelling between branches, on forces from r²SCAN+U", "program": "Our DFT code, phono3py 4.13 and FourPhonon 1.3, with our own scripts for the force constants", "known_error": "Our test against measurement left out runs that failed such a check."}, "notes": ["The forces are those of the ferromagnetic state that was calculated, at 0 K. Heat that the spins carry is left out, and so is their scattering of phonons. That scattering would lower the lattice's part, above all where the spins are disordered. In our test at 300 K, MnF₂, MnO and MnTe, and NiO and Fe₂O₃ with a U, came out at 0.7 to 1.4 times their measured conductivities, but Cr₂O₃ at 3.4 times.", "Wavevectors q are in the reciprocal axes of the conventional cell.", "Our tests of these vibrations against measurement had no crystal with a partly filled 4f shell in the core.", "The remaining notes are on the crystal's structure and ground state.", "Tm is calculated as trivalent, with its 4f electrons held in the core, so their moment and levels are left out. Its PAW file is pslibrary's, regenerated with an added f projector that was set by agreement with VASP.", "Tm's empty 4f level may really lie below the conduction band, and narrow the gap.", "r²SCAN+U can choose the wrong magnetic order, or give one to a crystal that really has none.", "With a U, an order of the d orbitals can distort a crystal far more than it really does."], "caution": "Some of these results are doubtful; see the notes after them.", "structure": {"cell": {"a": 7.012, "c": 6.173}, "sites": [["Tm", "4a", 0, 0, 0], ["Cr", "4b", 0, 0, 0.5], ["O", "16g", 0.0047, 0.1848, 0.3237]], "relaxed_in": "r²SCAN+U (U = 1 eV on Cr)", "starting_structure": "a measured one from the Crystallography Open Database"}, "values": {"conductivity_W_per_m_K": null}, "ground_state": {"method": "r²SCAN+U", "program": "our DFT code", "energy_above_hull_meV_per_atom": 0, "magnetic_order_without_4f_moments": "ferromagnetic"}, "notes_on_the_results": {"notes": ["Those differ slightly, which adds to the error of any difference between the runs, and can by itself fail a check.", "The conductivity isn't settled, since the fitted force constants miss the harmonic forces by 7.3%, where the limit is 5%. That is a failure of the fit, which in a magnet or a metal can come of the electrons changing their state as the atoms move.", "The fitted force constants miss the cubic forces by 26.7%, where the limit is 25%. That is a failure of the fit, which in a magnet or a metal can come of the electrons changing their state as the atoms move. The solution itself came to 3.08 W/(m K), as a mean over directions. That and the figures below may be far off, and count as no values. The force constants were fitted to the forces in 114 randomly displaced supercells, with Born charges found by perturbation theory in our DFT code with PBEsol+U, on the crystal as relaxed in that, with a U of 2.8 eV on Cr.", "By direction, the solution came to 2.63 W/(m K) in the plane of a and b, and 3.97 along c.", "The heat capacity is 3.00 MJ/(m³ K). In displacements as large as classical thermal motion's, the cubic forces are 22% of the harmonic ones. The strongest bonds set that figure, which says little of a loosely held atom. Over all the modes, most of which carry little heat, the phonons' widths are on average 6.3% of their frequencies. Four-phonon collisions make 11% of the scattering of those that carry the heat.", "Half of the heat is carried by phonons below 65 cm⁻¹, and nine tenths below 232, in a spectrum that reaches 953 and whose widest gap runs from 449 to 734. Half is carried by free paths of over 12 nm, in modes that hold 1.1% of the heat capacity. Half is carried by phonons that are faster than 2.9 km/s, and half by those that live longer than 3.5 ps. These medians follow whichever modes still carry the heat, so more scattering can raise them.", "By frequency, in steps of 100 cm⁻¹ from zero, the shares of the heat are 76, 13, 2, 3, 0, 0, 0 and 2%, with 3% above 800. By branch, counted from the lowest at each wavevector, the first 6 carry 30, 26, 22, 1, 2 and 4%, and the other 30 together 17%.", "These are the 8 modes with the largest shares of the heat on this mesh of 686 wavevectors, each with its number of equivalent wavevectors, its frequency, speed and lifetime, and their joint share: branch 3 at q = (1/7, 0, 1/7), ×8, 65 cm⁻¹, 6.2 km/s, 6.3 ps, 4.8%; branch 3 at q = (1/7, 0, 0), ×4, 43 cm⁻¹, 6.0 km/s, 10 ps, 4.0%; branch 3 at q = (1/7, 1/7, 1/7), ×8, 72 cm⁻¹, 5.7 km/s, 5.7 ps, 3.3%; branch 2 at q = (1/7, 0, 0), ×4, 20 cm⁻¹, 2.8 km/s, 38 ps, 3.2%; branch 2 at q = (1/7, 0, 1/7), ×8, 39 cm⁻¹, 3.8 km/s, 8.3 ps, 2.4%; branch 1 at q = (1/7, 0, 1/7), ×8, 24 cm⁻¹, 2.6 km/s, 17 ps, 2.4%; branch 3 at q = (0, 0, 1/7), ×2, 57 cm⁻¹, 7.1 km/s, 7.0 ps, 2.2%; branch 1 at q = (2/7, 1/7, 1/7), ×16, 48 cm⁻¹, 3.6 km/s, 5.0 ps, 2.0%. The modes nearest Γ also stand for the longer waves that the mesh misses, so their shares, and those of the lowest frequencies, depend on the mesh.", "It would be 15% higher without four-phonon scattering, the same with one isotope of each element, and the same by relaxation times. Tunnelling between modes gives 17% of it, or 0.53 W/(m K), which is left out of the shares of the heat above. Our own correction for the longest sound waves, which phono3py's mesh samples poorly, gives 10% of the conductivity. In grains of 100 nm, whose walls scatter every phonon, it is 2.62 W/(m K), or 85% as much. That includes 0.53 W/(m K) of tunnelling, which was calculated again with the walls' scattering added to the modes' widths. Of the heat in those grains, tunnelling aside, half is carried below 72 cm⁻¹ and nine tenths below 305, and the lowest three branches carry 73%. With tunnelling, the conductivity within such a grain is 2.25 W/(m K) along a, 2.25 along b and 3.38 along c. Tunnelling isn't calculated again for the mean values without four-phonon scattering and with one isotope of each element, but is held at 0.53 W/(m K).", "By the fitted force constants, the lowest optical mode at Γ is 90 cm⁻¹, moving the atoms mostly perpendicular to c, with 99% of its kinetic energy on O; and the lowest mode of the waves that double the cell, at the zone-boundary point q = (0, 0, 1), is 46 cm⁻¹, moving the atoms mostly perpendicular to c, with 63% of its kinetic energy on Tm, 19% on Cr and 18% on O. A mode can be low because its atoms are heavy, so these shares needn't show which atom is held most loosely.", "At 600 K its phonons are strongly damped. Heat then also shifts their frequencies, which is left out, and can change the value by a third or more. The 4f levels of Tm, which scatter phonons and hold heat in a real crystal, are left out.", "A separate calculation of its harmonic spectrum, by frozen waves, found no imaginary mode at its own wavevectors.", "The remaining notes are on the crystal's structure and ground state.", "The crystal's structure is within 0.1 Å of space group I4_1/amd.", "The crystal's relaxation began in space group I4_1/amd with 12 atoms in the primitive cell, and didn't keep that symmetry.", "Learned potentials relaxed some other structures of this formula and put them higher, and DFT didn't calculate them, so one may still be lower.", "In our tests on oxides of tetravalent or pentavalent Cr, so narrow a gap in r²SCAN with a U was typically a quarter of HSE06's. So it may be several times too narrow, though the only one that we could set against measurement was too wide."]}, "run_times": {"this_property": ["Drawing of randomly displaced supercells: 3 s on 4 vCPUs (Intel Xeon).", "Our DFT code, r²SCAN+U single point, 119 runs (spin-polarised): from 42 s (36 atoms, 45 k-points) to 17 min (60 atoms, 72 k-points) on 16 vCPUs, summing to 7.0 h.", "Our DFT code, r²SCAN+U single point (60 atoms, 25 k-points, spin-polarised): 7.5 min on 16 vCPUs (AMD EPYC).", "Our DFT code, r²SCAN+U single point, 2 runs (60 atoms, 3×3×3 k-mesh, spin-polarised): 16 min each on 32 vCPUs (AMD EPYC).", "Our DFT code, r²SCAN+U single point, with its SCF unconverged, 2 runs (60 atoms, 3×3×3 k-mesh, spin-polarised): 13 to 14 min each on 16 vCPUs (AMD EPYC).", "Our DFT code, PBEsol+U single point, 5 runs (12 atoms, spin-polarised): from 6 s (32 k-points, light settings) to 32 s (256 k-points) on 4 vCPUs (AMD EPYC), summing to 64 s.", "Our DFT code, PBEsol+U search for the lowest filling of the orbitals, 2 runs (12 atoms, 3×3×3 k-mesh, spin-polarised, light settings): 7 to 55 s each on 4 vCPUs (AMD EPYC).", "Our DFT code, PBEsol+U relaxation (12 atoms, 5×5×5 k-mesh, spin-polarised, 9 steps): 2.2 min on 4 vCPUs (AMD EPYC).", "Our DFT code, PBEsol+U relaxation (12 atoms, 256 k-points, spin-polarised, 2 steps): 18 s on 16 vCPUs (AMD EPYC).", "Our DFT code, PBEsol+U single point with band energies (12 atoms, 256 k-points, bands at 97 k-points, spin-polarised): 18 s on 16 vCPUs (AMD EPYC).", "Our DFT code, PBEsol+U single point with band energies, 2 runs (12 atoms, 256 k-points, spin-polarised): 30 s (bands at 10 k-points) and 35 s (bands at 39 k-points) on 4 vCPUs (AMD EPYC).", "Our DFT code, PBEsol+U DFPT permittivity and Born charges with their ground state (12 atoms, 256 k-points, 256-point k-mesh for the field's response in a reduced basis, 1,152-point k-mesh for the sum of the electric susceptibility, spin-polarised): 2.7 min on 16 vCPUs (AMD EPYC).", "phono3py and FourPhonon, phonon Boltzmann transport with three-phonon scattering and randomly sampled four-phonon processes, after a fit of force constants to given forces (12 atoms, 686 three-phonon q-points): 3.4 min on 16 vCPUs (AMD EPYC).", "Together these used 140 vCPU-hours."]}}